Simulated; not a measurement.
{"formula": "Ba3Zr2O7", "space_group": "I4/mmm", "property": "Seebeck coefficient against doping and temperature", "of": {"carriers": "electrons"}, "method": {"name": "Boltzmann equation at a constant relaxation time, on r²SCAN's bands with spin–orbit coupling", "program": "The DFT code and BoltzTraP2 26.3.1", "known_error": "In our only tests with gaps over 1 eV in r²SCAN, on three oxides and TiCoSb, whose gaps reach 2.2 eV, it fell short of all 14 measured coefficients, typically by a third. Our checks add no k-points between the lines that a note describes, so a value can occasionally be off by several times what they show, above all where many bands cross near an edge, as in a supercell."}, "notes": ["Each mass is that of one parabolic band with as many electrons and the same conductivity or Seebeck coefficient.", "While one sign of carrier conducts, the coefficient depends on how the relaxation time changes with energy, and not on its length. The second set of values has scattering in proportion to the density of states, which in doped crystals missed measurements by more, nearly always falling short, and sometimes had the wrong sign.", "Doping only moves the Fermi level in the static crystal's bands, which is crude at 10²¹ per cm³. Phonon drag and polarons are left out, and whether the crystal can be so doped or so heated isn't calculated.", "The remaining notes are on the crystal's structure and ground state.", "The gap in r²SCAN is typically 20 to 30% too narrow, by our tests."], "caution": "Some of these results are doubtful; see the notes after them.", "structure": {"cell": {"a": 4.204, "c": 21.853}, "sites": [["Ba", "2a", 0, 0, 0], ["Ba", "4e", 0, 0, 0.186], ["Zr", "4e", 0, 0, 0.4027], ["O", "2b", 0, 0, 0.5], ["O", "4e", 0, 0, 0.307], ["O", "8g", 0, 0.5, 0.0962]], "relaxed_in": "r²SCAN", "starting_structure": "a calculated one from the Materials Project"}, "values": {"net_doping_per_cm3": [1e+18, 1e+19, 1e+20, 1e+21], "seebeck_coefficient_microvolt_per_K": {"300 K": [-483, -285, -100, -34], "600 K": [-560, -362, -174, -66], "900 K": [-617, -419, -229, -97]}, "seebeck_coefficient_with_scattering_by_density_of_states_microvolt_per_K": {"300 K": [-472, -275, -82, 11], "600 K": [-527, -328, -131, -2], "900 K": [-563, -365, -169, -21]}, "seebeck_coefficient_by_axis_microvolt_per_K": {"a": {"300 K": [-483, -285, -100, -29], "600 K": [-559, -362, -173, -58], "900 K": [-614, -416, -225, -89]}, "c": {"300 K": [-402, -205, -56, -159], "600 K": [-770, -586, -499, -200], "900 K": [-931, -733, -527, -218]}}, "conductivity_over_relaxation_time_1e18_per_ohm_m_s": {"300 K": [0.049, 0.49, 4.8, 37], "600 K": [0.048, 0.48, 4.7, 37], "900 K": [0.045, 0.45, 4.4, 36]}, "conductivity_over_relaxation_time_by_axis_1e18_per_ohm_m_s": {"a": {"300 K": [0.074, 0.74, 7.2, 54], "600 K": [0.071, 0.71, 7.0, 53], "900 K": [0.067, 0.67, 6.6, 51]}, "c": {"300 K": [0.00033, 0.003, 0.013, 4.5], "600 K": [0.00031, 0.0031, 0.037, 5.9], "900 K": [0.0012, 0.013, 0.16, 7.1]}}, "fermi_level_above_the_conduction_band_bottom_eV": {"300 K": [-0.09, -0.02, 0.07, 0.37], "600 K": [-0.22, -0.1, 0.05, 0.35], "900 K": [-0.37, -0.19, 0.01, 0.33]}, "conductivity_mass_in_electron_masses": {"300 K": [0.57, 0.57, 0.59, 0.76], "600 K": [0.59, 0.59, 0.6, 0.76], "900 K": [0.62, 0.62, 0.64, 0.78]}, "seebeck_mass_in_electron_masses": {"300 K": [0.92, 0.91, 0.77, 1.1], "600 K": [0.84, 0.83, 0.82, 1.1], "900 K": [0.87, 0.87, 0.88, 1.2]}, "highest_power_factor_over_relaxation_time_1e10_W_per_m_K2_s": {"300 K": 5.6, "600 K": 16, "900 K": 34}, "doping_at_that_power_factor_per_cm3": {"300 K": 4e+19, "600 K": 1e+21, "900 K": 1e+21}, "seebeck_coefficient_at_that_power_factor_microvolt_per_K": {"300 K": -163, "600 K": -66, "900 K": -97}, "with_a_coefficient_of_at_least_100_microvolt_per_K": {"highest_power_factor_over_relaxation_time_1e10_W_per_m_K2_s": {"600 K": 15, "900 K": 34}, "doping_at_that_power_factor_per_cm3": {"600 K": 3e+20, "900 K": 9e+20}, "seebeck_coefficient_at_that_power_factor_microvolt_per_K": {"600 K": -114, "900 K": -101}}, "gap_of_these_bands_eV": 3.72}, "ground_state": {"method": "r²SCAN", "program": "dft", "energy_above_hull_meV_per_atom": 0, "magnetic_order": "none"}, "notes_on_the_results": {"notes": ["The bands have a gap of 3.72 eV, against a gap of 3.72 eV without spin–orbit coupling.", "Within 0.3 eV of their bottom, the conduction bands have minima at Γ (one valley) and at the zone-boundary point k = (0, 0, 1) (one valley, 0.15 eV higher). Here k is in the reciprocal axes of the conventional cell. Valleys with a barrier of under 15 meV between them count as one. Where two bands cross, the interpolation can make the crossing look like a valley.", "The sums count the calculated bands' states within 1.2 eV of the band edges, with BoltzTraP2's limit on the Fermi function's argument (fd._FD_XMAX) set to 60. For the second set, our script finds the mean squared velocity at each energy in bins of 0.005 meV, on up to eight randomly shifted k-meshes.", "BoltzTraP2 interpolated the bands from 378 k-points that symmetry leaves distinct, and misses further points near the edges by about 1 meV. The crystal's lattice planes lie up to 10.9 Å apart, so each k-point near a band edge was put on a line of 12 across the zone, at right angles to those planes. As a check, the sums were repeated with lines of half as many, and with a Fourier series that is smoother from one line to the next, each time with other random shifts. That changes the given tables of Seebeck coefficients and conductivities by 2% or less, with a coefficient's size taken as at least 86 μV/K and at most 500.", "The values without an axis are for grains of all orientations side by side. It can conduct under 5% as well along c as it does at best, so the coefficient there is of little use.", "The highest power factor is sought among the dopings of 10¹⁷ to 10²¹ per cm³ that give the coefficient the carriers' own sign, and leave the Fermi level within 0.5 eV of the gap. At 600 and 900 K it is still rising at one of those limits. At 600 and 900 K its coefficient is under 100 μV/K in size, so the carriers' own conduction of heat would leave a poor thermoelectric."]}, "run_times": {"this_property": ["r²SCAN+SOC single point with band energies, 4 runs (12 atoms, 64 k-points): from 10 s (bands at 30 k-points) to 29 s (bands at 213 k-points) on 16 vCPUs (AMD EPYC), summing to 80 s.", "BoltzTraP2, band interpolation and Boltzmann transport, 3 runs (12 atoms, 16 bands): from 50 s (230 irreducible k-points) to 56 s (378 irreducible k-points) on 4 vCPUs (AMD EPYC), summing to 2.6 min.", "BoltzTraP2, band interpolation and search for valleys (12 atoms, 16 bands, 171 irreducible k-points): 4 s on 4 vCPUs (AMD EPYC).", "Together these used 32 vCPU-minutes."]}}